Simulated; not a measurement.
{"formula": "Cs2AgBr3Cl", "space_group": "Amm2", "property": "magnetic ground state among collinear orders", "method": {"name": "r²SCAN+rVV10", "program": "dft", "known_error": "On insulators without a U in our tests, it told rightly whether a magnet has a net moment or is an antiferromagnet in 124 of 135, missed measured ordered moments by 0.4 μB on average, and gave an order to 9 of 22 that really have none. Its competing phases and elements may have used any of our builds. Put on one zero, their energies agreed within 0.13 meV per atom in nine of ten, but about one magnetic run in fifty ended in another state."}, "notes": ["The moments are spins alone, and a site's is that within a sphere whose radius is about 0.4 of its atom's shortest bond.", "A label such as Br1 counts that element's sites, in the structure's order."], "caution": "Some of these results are doubtful; see the notes after them.", "structure": {"cell": {"a": 4.635, "b": 10.796, "c": 11.273}, "sites": [["Cs", "4d", 0, 0.2394, 0], ["Ag", "2b", 0.5, 0, 0.2522], ["Br", "2b", 0.5, 0, 0.48], ["Br", "4e", 0.5, 0.24, 0.2508], ["Cl", "2b", 0.5, 0, 0.0337]], "relaxed_in": "r²SCAN+rVV10", "starting_structure": "a calculated one from the Open Quantum Materials Database"}, "values": {"magnetic_order": "antiferromagnetic", "kind_of_order_is_decided_in_this_method": true, "net_moment_μB_per_formula_unit": 0.0, "site_moments_μB": {"Ag": [0.3, -0.3], "Br1": [0.13, -0.13], "Br2": [0.12, -0.12], "Cl": [0.1, -0.1]}, "list_of_orders": [{"order": "the ground state's order (spins opposed in all of the Ag–Ag pairs at 4.59 Å and all at 7.87 Å)", "energy_meV_per_magnetic_atom": -24}, {"order": "spins opposed in none of the Ag–Ag pairs at 4.59 Å and all at 7.87 Å", "energy_meV_per_magnetic_atom": -24}, {"order": "spins opposed in all of the Ag–Ag pairs at 4.59 Å and half at 7.87 Å", "energy_meV_per_magnetic_atom": -12.9}, {"order": "spins opposed in none of the Ag–Ag pairs at 4.59 Å and half at 7.87 Å", "energy_meV_per_magnetic_atom": -12.6}, {"order": "parallel spins", "energy_meV_per_magnetic_atom": 0}]}, "ground_state": {"method": "r²SCAN+rVV10", "program": "dft", "energy_above_hull_meV_per_atom": 80}, "notes_on_the_results": {"notes": ["By their coarse meshes of k-points, the list's energies can be several meV off.", "Spins are opposed in all of the Ag–Ag pairs at 4.64 Å. The spins form alternating (102) layers, 3.6 Å apart.", "This is the lowest state found from seven collinear starts. The list's distances and energies, per Ag, are from rougher runs with fewer k-points, on the structure relaxed from parallel spins. With the two compared states relaxed and with the full k-points, this state lies 26 meV per Ag below parallel spins. The list leaves out further states, from −0.3 up.", "Where a spin is spread over several atoms, as here, the gap in r²SCAN+rVV10 was typically about half of HSE06's in our tests."]}}